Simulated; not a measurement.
{"formula": "CrRh12Zn3", "space_group": "P4/mmm", "property": "electric field gradients and quadrupole couplings", "method": {"name": "r²SCAN", "program": "dft", "known_error": "In our tests on 74 crystals, none a known magnet or with a U, 83 quadrupole couplings lay typically 10% from the measured ones, but small ones can be far off, and in four salts with nearly degenerate d orbitals Fe's Mössbauer splittings were mostly 1.6 to 3 times too large."}, "notes": ["The gradients are for atoms at rest. Vzz is the tensor's principal value of largest size. A coupling is the size of eQVzz/h, for the isotope's tabulated quadrupole moment Q (Stone, IAEA, INDC(NDS)-0833, 2021). A site's number counts its element's sites in the structure's order.", "The gradients are those of the magnetic state, whose order, uneven filling of the orbitals or slight distortion can give a site a gradient or an asymmetry that the structure's symmetry forbids. Where it makes a site's atoms differ, the largest is given. An NQR line leaves out the hyperfine field of that order, which would split it.", "The remaining notes are on the crystal's structure and ground state.", "r²SCAN puts the magnetic metals Cr, Fe and Co too low in energy beside many of their compounds, so one that has been made can seem unstable, most of all where that element is among its competing phases.", "r²SCAN can give a metal moments that are too large, or that the real one lacks, and can choose the wrong order."], "caution": "Some of these results are doubtful; see the notes after them.", "values": {"sites": {"Cr": {"Vzz_1e21_V_per_m2": -0.44, "asymmetry": 0.0, "isotope": "53Cr", "quadrupole_coupling_size_MHz": 1.58, "highest_NQR_line_MHz": 0.792}, "Rh1": {"Vzz_1e21_V_per_m2": -2.77, "asymmetry": 0.0}, "Rh2": {"Vzz_1e21_V_per_m2": null}, "Rh3": {"Vzz_1e21_V_per_m2": -0.64, "asymmetry": 0.0}, "Rh4": {"Vzz_1e21_V_per_m2": -1.56, "asymmetry": 0.25}, "Rh5": {"Vzz_1e21_V_per_m2": null}, "Zn1": {"Vzz_1e21_V_per_m2": 0.11, "asymmetry": 0.0, "Vzz_axis": "along c", "isotope": "67Zn", "quadrupole_coupling_size_MHz": 0.323, "highest_NQR_line_MHz": 0.097}, "Zn2": {"Vzz_1e21_V_per_m2": 0.35, "asymmetry": 0.0, "Vzz_axis": "along c", "isotope": "67Zn", "quadrupole_coupling_size_MHz": 1.02, "highest_NQR_line_MHz": 0.306}}}, "structure": {"cell": {"a": 3.785, "c": 15.198}, "sites": [["Cr", "1a", 0, 0, 0], ["Rh", "1c", 0.5, 0.5, 0], ["Rh", "1d", 0.5, 0.5, 0.5], ["Rh", "2h", 0.5, 0.5, 0.2488], ["Rh", "4i", 0, 0.5, 0.1229], ["Rh", "4i", 0, 0.5, 0.3749], ["Zn", "1b", 0, 0, 0.5], ["Zn", "2g", 0, 0, 0.2504]], "relaxed_in": "r²SCAN", "starting_structure": "a calculated one from the Alexandria database"}, "ground_state": {"method": "r²SCAN", "program": "dft", "energy_above_hull_meV_per_atom": 62, "magnetic_order": "antiferromagnetic"}, "notes_on_the_results": {"notes": ["In 10²¹ V/m², Vzz comes out as +0.26 (asymmetry 0.00) at Rh2 and +0.66 (asymmetry 1.00) at Rh5. That isn't given as a value, since it changes much with the k-points.", "At Zn1, a coarser mesh of k-points changes the gradient by 9%.", "At Cr, Rh1, Rh3 and Rh4, a coarser mesh of k-points may change the gradient by up to a quarter, or by 0.04 × 10²¹ V/m² where it is small.", "Where the asymmetry is near 1, Vzz's sign and axis say little."]}, "run_times": {"this_property": ["r²SCAN single point with electric field gradients, 2 runs (32 atoms, spin-polarised): 89 s (128 k-points) and 94 s (256 k-points) on 16 vCPUs (Intel Xeon)."]}}